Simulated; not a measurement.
{"formula": "SrCuNb2O6F", "space_group": "I-4m2", "property": "Seebeck coefficient against doping and temperature", "of": {"carriers": "electrons"}, "method": {"name": "Boltzmann equation at a constant relaxation time, on r²SCAN's bands with spin–orbit coupling", "program": "The DFT code and BoltzTraP2 26.3.1", "known_error": "In our tests on 18 doped crystals with gaps under 1 eV in r²SCAN, it missed 76 measured coefficients by 24 μV/K in the median, and nine in ten by under 100. Our checks add no k-points between the lines that a note describes, so a value can occasionally be off by several times what they show, above all where many bands cross near an edge, as in a supercell."}, "notes": ["The undoped values hang on the gap, and the coefficient above all on the assumption that electrons and holes have the same relaxation time.", "Each mass is that of one parabolic band with as many electrons and the same conductivity or Seebeck coefficient. Those are of the electrons alone, and count the undoped crystal's own among them.", "While one sign of carrier conducts, the coefficient depends on how the relaxation time changes with energy, and not on its length. The second set of values has scattering in proportion to the density of states, which in doped crystals missed measurements by more, nearly always falling short, and sometimes had the wrong sign.", "The highest power factor is sought among the dopings of 10¹⁷ to 10²¹ per cm³ that give the coefficient the carriers' own sign, and leave the Fermi level within 0.5 eV of the gap.", "Doping only moves the Fermi level in the static crystal's bands, which is crude at 10²¹ per cm³. Phonon drag and polarons are left out, and whether the crystal can be so doped or so heated isn't calculated.", "The remaining notes are on the crystal's structure and ground state.", "r²SCAN binds monovalent Cu in oxides too weakly against divalent Cu and the metal, by about 0.1 eV for each Cu atom in our test against measurement. So it makes Cu₂O unstable against CuO and Cu, though the real one is stable.", "r²SCAN puts Cu's and Ag's filled d levels too high, so such a compound's gap is typically 0.8 to 1.5 eV too narrow, and can close."], "caution": "Some of these results are doubtful; see the notes after them.", "values": {"net_doping_per_cm3": [1e+18, 1e+19, 1e+20, 1e+21], "seebeck_coefficient_microvolt_per_K": {"300 K": [-309, -299, -153, -24], "600 K": [-200, -199, -177, -48], "900 K": [-165, -164, -157, -69]}, "seebeck_coefficient_with_scattering_by_density_of_states_microvolt_per_K": {"300 K": [-330, -286, -139, -19], "600 K": [-216, -212, -175, -39], "900 K": [-174, -172, -158, -57]}, "seebeck_coefficient_by_axis_microvolt_per_K": {"a": {"300 K": [-311, -300, -153, -24], "600 K": [-201, -200, -178, -48], "900 K": [-166, -165, -157, -69]}, "c": {"300 K": [168, 1, -61, 56], "600 K": [159, 153, 92, 92], "900 K": [157, 156, 149, 127]}}, "conductivity_over_relaxation_time_1e18_per_ohm_m_s": {"300 K": [0.39, 0.66, 4.7, 40], "600 K": [3.9, 4.0, 6.4, 39], "900 K": [9.4, 9.6, 11, 39]}, "conductivity_over_relaxation_time_by_axis_1e18_per_ohm_m_s": {"a": {"300 K": [0.58, 0.99, 7.1, 60], "600 K": [5.8, 6.0, 9.5, 59], "900 K": [14, 14, 17, 58]}, "c": {"300 K": [0.0054, 0.0056, 0.018, 0.0063], "600 K": [0.024, 0.023, 0.02, 0.0075], "900 K": [0.032, 0.031, 0.028, 0.0089]}}, "undoped_seebeck_coefficient_microvolt_per_K": {"300 K": -307, "600 K": -200, "900 K": -165}, "undoped_seebeck_coefficient_with_scattering_by_density_of_states_microvolt_per_K": {"300 K": -335, "600 K": -217, "900 K": -174}, "undoped_seebeck_coefficient_by_axis_microvolt_per_K": {"a": {"300 K": -309, "600 K": -201, "900 K": -166}, "c": {"300 K": 187, "600 K": 159, "900 K": 157}}, "undoped_conductivity_over_relaxation_time_1e18_per_ohm_m_s": {"300 K": 0.36, "600 K": 3.8, "900 K": 9.4}, "undoped_conductivity_over_relaxation_time_by_axis_1e18_per_ohm_m_s": {"a": {"300 K": 0.54, "600 K": 5.8, "900 K": 14}, "c": {"300 K": 0.0055, "600 K": 0.024, "900 K": 0.032}}, "undoped_carriers_of_each_sign_per_cm3": {"300 K": 7e+18, "600 K": 8e+19, "900 K": 2.1e+20}, "fermi_level_above_the_conduction_band_bottom_eV": {"300 K": [-0.05, -0.03, 0.04, 0.3], "600 K": [-0.01, -0.01, 0.03, 0.3], "900 K": [0.03, 0.03, 0.06, 0.29]}, "conductivity_mass_in_electron_masses": {"300 K": [0.59, 0.59, 0.6, 0.7], "600 K": [0.62, 0.62, 0.62, 0.71], "900 K": [0.65, 0.65, 0.66, 0.73]}, "seebeck_mass_in_electron_masses": {"300 K": [1.4, 1.4, 1.4, 0.79], "600 K": [1.2, 1.2, 1.1, 0.8], "900 K": [1.0, 1.0, 1.0, 0.8]}, "highest_power_factor_over_relaxation_time_1e10_W_per_m_K2_s": {"300 K": 11, "600 K": 21, "900 K": 29}, "doping_at_that_power_factor_per_cm3": {"300 K": 9e+19, "600 K": 2e+20, "900 K": 3e+20}, "seebeck_coefficient_at_that_power_factor_microvolt_per_K": {"300 K": -159, "600 K": -151, "900 K": -137}, "gap_of_these_bands_eV": 0.16}, "structure": {"cell": {"a": 3.817, "c": 19.97}, "sites": [["Sr", "2a", 0, 0, 0], ["Cu", "2c", 0, 0.5, 0.25], ["Nb", "4e", 0, 0, 0.3779], ["O", "4e", 0, 0, 0.2879], ["O", "4f", 0, 0.5, 0.0934], ["O", "4f", 0, 0.5, 0.5965], ["F", "2b", 0, 0, 0.5]], "relaxed_in": "r²SCAN", "starting_structure": "a calculated one from the Materials Project"}, "ground_state": {"method": "r²SCAN", "program": "dft", "energy_above_hull_meV_per_atom": 60, "magnetic_order": "none"}, "notes_on_the_results": {"notes": ["The undoped crystal's own electrons and holes change the coefficient by 10 μV/K or more up to 10¹⁹ per cm³ at 300 K, up to 10²⁰ at 600 K and up to 10²⁰ at 900 K, and the second set's often at heavier doping and lower temperature too. Those values hang on the gap, and on giving electrons and holes the same relaxation time. r²SCAN usually makes a gap too narrow. HSE06 gives these bands a gap of 1.28 eV.", "The bands have a gap of 0.16 eV, against a gap of 0.20 eV without spin–orbit coupling.", "Within 0.3 eV of their bottom, the conduction bands have minima at the zone-boundary point k = (0, 0, 1) (one valley) and at Γ (one valley, 0.02 eV higher). Here k is in the reciprocal axes of the conventional cell. Valleys with a barrier of under 15 meV between them count as one. Where two bands cross, the interpolation can make the crossing look like a valley.", "The sums count the calculated bands' states within 1.2 eV of the band edges, with BoltzTraP2's limit on the Fermi function's argument (fd._FD_XMAX) set to 60. For the second set, our script finds the mean squared velocity at each energy in bins of 0.005 meV, on up to eight randomly shifted k-meshes.", "BoltzTraP2 interpolated the bands from 358 k-points that symmetry leaves distinct, and misses further points near the edges by about 1 meV. The crystal's lattice planes lie up to 10.0 Å apart, so each k-point near a band edge was put on a line of 16 across the zone, at right angles to those planes. As a check, the sums were repeated with lines of half as many, and with a Fourier series that is smoother from one line to the next, and on a coarser mesh of the interpolated bands, each time with other random shifts. That changes the given tables of Seebeck coefficients and conductivities by 4% or less, with a coefficient's size taken as at least 86 μV/K and at most 500.", "The values without an axis are for grains of all orientations side by side. It can conduct under 5% as well along c as it does at best, so the coefficient there is of little use, and a few carriers of the other sign can set it."]}, "run_times": {"this_property": ["r²SCAN+SOC single point with band energies, 3 runs (11 atoms, 128 k-points): from 15 s (bands at 41 k-points) to 22 s (bands at 63 k-points) on 16 vCPUs (Intel Xeon), summing to 53 s.", "r²SCAN+SOC single point with band energies, 2 runs (11 atoms, 128 k-points): 3.3 min (bands at 128 k-points) and 3.4 min (bands at 129 k-points) on 4 vCPUs (Intel Xeon).", "BoltzTraP2, band interpolation and Boltzmann transport, 4 runs (11 atoms, 14 bands): from 13 s (196 irreducible k-points) to 56 s (358 irreducible k-points) on 4 vCPUs (AMD EPYC), summing to 1.7 min.", "BoltzTraP2, band interpolation and search for valleys (11 atoms, 14 bands, 107 irreducible k-points): 5 s on 4 vCPUs (AMD EPYC).", "Together these used 48 vCPU-minutes."]}}